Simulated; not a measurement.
{"formula": "Ba3PtBi3", "space_group": "C2/m", "property": "band gap", "method": {"name": "HSE06, without phonons or spin–orbit coupling, but for the values that name the coupling", "program": "dft", "known_error": "In our tests HSE06 closed several narrow gaps, of up to 0.3 eV, and an optical one of 0.75 eV. A zero can also be false where the real crystal has a lower symmetry."}, "values": {"band_gap_eV": 0.0, "band_gap_with_spin_orbit_eV": 0.0}, "structure": {"cell": {"a": 12.694, "b": 4.771, "c": 17.446, "beta": 107.89}, "sites": [["Ba", "4i", 0.0318, 0, 0.2411], ["Ba", "4i", 0.1801, 0, 0.0864], ["Ba", "4i", 0.3881, 0, 0.3968], ["Pt", "4i", 0.3193, 0, 0.6038], ["Bi", "4i", 0.1345, 0, 0.4585], ["Bi", "4i", 0.2468, 0, 0.7417], ["Bi", "4i", 0.4469, 0, 0.0666]], "relaxed_in": "r²SCAN+rVV10", "starting_structure": "a calculated one from the Alexandria database"}, "ground_state": {"method": "r²SCAN+rVV10", "program": "dft", "energy_above_hull_meV_per_atom": 58, "band_gap_eV": 0.0, "band_gap_with_spin_orbit_eV": 0.0, "magnetic_order": "none"}, "notes_on_the_results": {"notes": ["When HSE06 is made self-consistent with spin–orbit coupling, there is still no gap.", "The remaining notes are on the crystal's structure and ground state.", "Spin–orbit coupling takes the ground state's density of states at the Fermi level from 0.38 to 0.48 per eV per atom."]}, "run_times": {"this_property": ["HSE06 single point with band energies (14 atoms, 36 k-points, bands at 8 k-points): 36 s on 32 vCPUs (Intel Xeon).", "r²SCAN+SOC single point with band energies (14 atoms, 60 k-points, with a search for the band edges over many further k-points): 87 s on 16 vCPUs (Intel Xeon).", "HSE06+SOC single point with band energies (14 atoms, 36 k-points, bands at 3 k-points): 11 min on 16 vCPUs (Intel Xeon).", "r²SCAN single point (14 atoms, 25 k-points): 20 s on 4 vCPUs (Intel Xeon).", "r²SCAN single point (14 atoms, 216 k-points): 25 s on 16 vCPUs (Intel Xeon).", "r²SCAN single point with band energies (14 atoms, 108 k-points, bands at 144 k-points): 59 s on 16 vCPUs (Intel Xeon).", "Together these used 3.9 vCPU-hours."]}}